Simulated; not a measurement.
{"formula": "Cu3Co9O16", "space_group": "C222", "property": "Bader charges", "method": {"name": "r²SCAN+U (U = 3 eV on Cu and 2.3 eV on Co), with Bader's analysis of the density", "program": "our DFT code", "known_error": "In our tests on over 100 crystals, our DFT code's and VASP's mean charges of an element differed by 0.01 e in the median, and by about 0.3 e at most, in perchlorates, where our DFT code's match a calculation with all the electrons."}, "notes": ["Sites are numbered by element in the order of the structure's list, and are given only where an element's atoms differ by 0.05 e or more.", "A Bader charge is not an oxidation state: in a salt it's usually smaller, and in an alloy it also counts how the atoms share the space.", "Our own script averages the atoms' charges, and gives any maximum of the density on a bond between two like atoms of a non-metal or metalloid to those atoms.", "The remaining notes are on the crystal's structure and ground state.", "In our tests on ten oxides and oxychlorides of divalent Cu, the gap in r²SCAN with a U missed measured ones by 0.4 eV on average, and was from 1.0 too narrow to 0.4 too wide.", "r²SCAN+U can choose the wrong magnetic order, or give one to a crystal that really has none.", "Where Cu is beyond divalent, the gap and the moments can be false: r²SCAN with a U gave both to LaCuO₃, whose films are paramagnetic metals (Wang et al., arXiv:2504.07369, 2025)."], "caution": "The crystal's structure or ground state is in some doubt; see the notes after the results.", "structure": {"cell": {"a": 7.644, "b": 8.253, "c": 8.254}, "sites": [["Cu", "2a", 0, 0, 0], ["Cu", "4k", 0.25, 0.25, 0.7501], ["Co", "2c", 0.5, 0, 0.5], ["Co", "8l", 0.1256, 0.3754, 0.125], ["Co", "8l", 0.1242, 0.1256, 0.3747], ["O", "8l", 0.1235, 0.3942, 0.8942], ["O", "8l", 0.1244, 0.1057, 0.6057], ["O", "8l", 0.1302, 0.3575, 0.3568], ["O", "8l", 0.1257, 0.1447, 0.1441]], "relaxed_in": "r²SCAN+U (U = 3 eV on Cu and 2.3 eV on Co)", "starting_structure": "a calculated one from the Materials Project"}, "values": {"mean_charges_e": {"Cu": 1.22, "Co": 1.5, "O": -1.07}, "charges_of_unlike_sites_e": {"Co1": 1.4, "Co2": 1.51, "Co3": 1.51}, "mean_basin_volumes_Å3": {"Cu": 10.4, "Co": 7.5, "O": 10.1}}, "ground_state": {"method": "r²SCAN+U", "program": "our DFT code", "energy_above_hull_meV_per_atom": 5, "magnetic_order": "antiferromagnetic"}, "notes_on_the_results": {"notes": ["The remaining notes are on the crystal's structure and ground state.", "In its magnetic order, a distortion shifts atoms by up to 0.01 Å, which is averaged out in the structure that is given."]}, "run_times": {"this_property": ["Our DFT code, r²SCAN+U single point with Bader charges (56 atoms, 84 k-points, spin-polarised): 29 min on 16 vCPUs (AMD EPYC)."]}}